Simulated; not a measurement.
{"what": "Modifying a surface, as before an etch: O replaced by S, on bare bixbyite Y₂O₃(111)", "coverage": "6 exchanges in the cell, which is 3.1 per nm², or 6 for each (1×1) cell of the unreconstructed face", "series": "The coverage changes, through 1, 3, 6, 9, 12 and 18 in the cell.", "method": "Plane-wave PAW DFT in our DFT code, with a smooth cutoff centred on 570 eV, a Γ-centred 2×2 mesh, a dipole correction, and Gaussian smearing of 0.02 eV, extrapolated to zero. Slabs and gases were relaxed in r²SCAN+rVV10. RPBE, rev-vdW-DF2 and HSE06 are single points on the r²SCAN+rVV10 structures and lattice, and of those only rev-vdW-DF2 has dispersion. The cell keeps the untreated lattice, so a modified layer can be strained. Energies have no zero-point, thermal or spin–orbit terms, and none is a barrier. Each slab's energy had a search for lower electronic states, spin-polarised ones included (a lighter one in HSE06). Each gas is the lowest of a few shapes, in each functional's own lowest spin, which needn't be the measured ground state.", "starting_surface": "Y₄₈O₇₂, over 194.0 Å². The slab was cut from the bulk crystal, with 3 trilayers, of which the lowest is held. Its back is bare and relaxed.", "search": "Basin hopping with short anneals, on the learned potentials PET-MAD-XS and PET-MAD-S (1.6), which have no spin, tried 8,269 structures, with the added atoms on the surface, in its bonds and beneath it. The surface's own atoms could move, but none was added or lost beyond the exchange, which fixes only the net composition. A structure didn't count if a molecule had come off, if two like added atoms had bonded, if one lay among the held atoms, or if it stood over 6 Å above the starting top. DFT calculated 16 of them and relaxed 16, with PET-MAD-S choosing the optimiser's steps. The lowest in this cell needn't be the real surface's form, nor one that it can reach.", "known_errors": "This surface's values haven't been checked against measurements. On elemental metals, r²SCAN+rVV10 overbound 14 measured adatoms by a mean 12% of their bonds (0.41 eV), and RPBE erred by 5%. Against nine measured enthalpies of reactions among main-group gases, the bare electronic energies were off by a mean 2% (0.16 eV) in r²SCAN+rVV10, 8% in RPBE, 5% in rev-vdW-DF2 and 2% in HSE06. Against four of tungsten's fluorides, which also lack spin–orbit coupling, r²SCAN+rVV10 overbound by a mean 7% (0.9 eV). Removal energies haven't been checked against measurements, and aren't etch rates. They can jump by several eV between coverages, with how well the hole heals. Of about 1,600 whose remaining atoms another calculation also reached, a fifth were over 10% lower with the rest in its lowest known form. RPBE's removal energies can be far below the others'. In one test each on Si, TiN and HfO₂, relaxing the slabs in RPBE at its own volume raised them by 1, 5 and 19% (up to 0.65 eV), which closed under a fifth of that difference. A second search, twice as hard and from another seed, ended over 0.05 eV a cell above or below the first in 3 of 78 plain overlayers, and in 33 of 76 rebuilt layers. Those 33 differed by a median 3% of the mean reaction energy (0.04 eV), and four by over 10%. On the same structures and one k-point, VASP differed from our DFT code by a mean 0.7% in both 173 reaction energies (0.01 eV) and 100 removal energies (0.03 eV).", "lowest_structure_in_r²SCAN+rVV10": "The added atoms lie on the surface, and break none of its back bonds.", "reaction_energies_eV (negative is downhill)": [{"reaction": "O(surface) + H₂S(g) → S(surface) + H₂O(g)", "mean_from_the_starting_surface": {"r²SCAN+rVV10": -0.07, "RPBE": 0.08, "rev-vdW-DF2": 0.04, "HSE06": -0.15}, "methods_on_its_sign": "they disagree", "mean_from_3_to_6_in_the_cell": {"r²SCAN+rVV10": 0.1, "RPBE": 0.23, "rev-vdW-DF2": 0.19, "HSE06": 0.03}}, {"reaction": "O(surface) + 1/2 S₂(g) → S(surface) + 1/2 O₂(g)", "mean_from_the_starting_surface": {"r²SCAN+rVV10": 1.59, "RPBE": 1.67, "rev-vdW-DF2": 1.7, "HSE06": 1.52}, "methods_on_its_sign": "they agree"}], "the_modified_layer": {"about": "All in r²SCAN+rVV10, as means over each group. For the surface's own atoms, two numbers are the values before and after the modification. Bonds are judged by distance. A back bond joins two of the starting surface's atoms, other than H and terminal groups, and counts as broken once it's 25% longer or another atom has gone into it. ICOHP (more negative for a stronger covalent bond, and not a bond energy) and the bond order ICOBI come from our DFT code's own, still provisional projection, and compare only between bonds of the same elements. Bader's charges are left out where their basins are in doubt. Löwdin's depend on the projection, and show only trends.", "added_atoms": [{"atoms": "6 S, bonded to 3 Y", "height_over_those_Å": 1.5, "Bader_charge_e": -1.35, "Löwdin_charge_e": -0.55, "S–Y": {"length_Å": 2.649, "range_Å": [2.6, 2.7], "ICOHP_eV": -3.75, "ICOBI": 0.67}}], "lowest_and_highest_added_atom_over_the_starting_top_Å": [0.49, 0.78], "mean_distance_to_the_nearest_like_added_atom_Å": {"S": 3.94}, "the_surface's_atoms": [{"atoms": "9 Y, bonded to 1 S of the added atoms", "rise_Å": -0.01, "Bader_charge_e": [2.19, 2.14], "change_of_Löwdin_charge_e": -0.11, "back_bonds_an_atom": {"before": 5.3, "kept": 4.3, "lost_in_the_exchange": 1.0}, "kept_back_bonds": {"to": "O", "length_Å": [2.273, 2.252], "ICOHP_eV": [-3.69, -3.8], "ICOBI": [0.497, 0.501]}}, {"atoms": "3 Y, bonded to 2 S of the added atoms", "rise_Å": 0.06, "Bader_charge_e": [2.19, 2.09], "change_of_Löwdin_charge_e": -0.2, "back_bonds_an_atom": {"before": 5.0, "kept": 3.0, "lost_in_the_exchange": 2.0}, "kept_back_bonds": {"to": "O", "length_Å": [2.259, 2.223], "ICOHP_eV": [-3.81, -4.05], "ICOBI": [0.535, 0.563]}}, {"atoms": "1 Y, bonded to 3 S of the added atoms", "rise_Å": 0.08, "Bader_charge_e": [2.21, 2.09], "change_of_Löwdin_charge_e": -0.25, "back_bonds_an_atom": {"before": 6.0, "kept": 3.0, "lost_in_the_exchange": 3.0}, "kept_back_bonds": {"to": "O", "length_Å": [2.388, 2.334], "ICOHP_eV": [-2.7, -3.11], "ICOBI": [0.338, 0.411]}}], "broken_back_bonds_in_the_cell": 0}, "levels_eV": {"about": "The edges are the highest filled and lowest empty levels on the mesh, from the vacuum over the top face. The whole slab's are often states of its untreated back, so the upper half's take only levels with a third or more of their weight above about the starting slab's middle, and can jump by 1 eV or more as a level crosses that share. They are a thin slab's, which may be surface states, and aren't the bulk's ionisation energy or electron affinity.", "edges": {"r²SCAN+rVV10": {"before": {"whole_slab": [-5.7, -2.19], "upper_half": [-5.7, -2.19]}, "after": {"whole_slab": [-6.46, -3.96], "upper_half": [-6.46, -3.46]}}, "HSE06": {"before": {"whole_slab": [-6.37, -1.99], "upper_half": [-6.37, -1.99]}, "after": {"whole_slab": [-6.88, -3.8], "upper_half": [-6.88, -3.25]}}}, "rise_of_the_vacuum_level_over_the_held_atoms'_potential": {"r²SCAN+rVV10": 1.84, "RPBE": 1.78, "rev-vdW-DF2": 1.7, "HSE06": 1.89}}, "other_structures": {"others_that_r²SCAN+rVV10_relaxed_to_within_0.01_to_0.2_eV_a_cell": 3, "some_with_other_sites_or_bonds (which needn't be the next lowest)": [{"r²SCAN+rVV10_energy_above_this_one_eV_a_cell": 0.19, "added_atoms": "6 S bonded to 3 Y. Broken bonds of the surface's own: 1. New ones: 2."}]}, "structure": {"about": "Relaxed in r²SCAN+rVV10, in Cartesian Å, and without its 61 deepest atoms.", "cell": [[14.966, 0.0, 0.0], [-7.483, 12.961, 0.0], [0.0, 0.0, 28.0]], "added": ["S 0.06 2.28 10.81", "S 5.48 11.87 10.81", "S -5.54 11.77 10.81", "S 9.53 5.30 10.53", "S 7.31 2.05 10.53", "S 5.60 5.60 10.53"], "others": ["O 11.41 2.34 9.61", "O 3.80 1.90 9.61", "O 7.23 8.71 9.61", "O -2.02 5.21 9.46", "O -1.97 12.10 9.46", "O 3.98 8.61 9.46", "Y 7.48 12.96 9.36", "Y 7.68 6.71 9.28", "Y 9.45 2.96 9.28", "Y 5.31 3.29 9.28", "Y 11.50 0.22 9.11", "Y 1.92 2.89 9.11", "Y 9.02 9.85 9.11", "Y 3.67 6.55 9.01", "Y -3.65 6.50 9.01", "Y -0.04 12.86 9.01", "Y -3.92 12.82 8.98", "Y 5.57 9.94 8.98", "Y -1.67 3.16 8.98", "Y -0.29 6.28 8.77", "Y -1.90 10.07 8.77", "Y 2.19 9.57 8.77", "O 0.29 10.68 8.65", "O 1.62 7.36 8.65", "O -1.92 7.87 8.65", "O 9.56 7.79 8.36", "O 3.43 4.39 8.36", "O 9.44 0.78 8.36", "O 0.38 4.23 8.19", "O 3.62 11.17 8.19", "O -4.01 10.51 8.19", "O 1.62 1.00 8.02", "O 13.28 0.90 8.02", "O 7.54 11.05 8.02", "O 7.38 6.33 7.11", "O 5.79 3.22 7.11", "O 9.27 3.40 7.11", "O 3.95 6.74 6.82", "O 7.15 0.05 6.82", "O 11.34 6.17 6.82", "O 5.46 9.47 6.66", "O -3.46 12.95 6.66", "O -2.01 3.49 6.66", "O -0.29 6.52 6.59", "O -1.70 9.94 6.59", "O 1.97 9.45 6.59", "Y 9.38 7.28 6.21", "Y 3.96 4.48 6.21", "Y 9.10 1.19 6.21", "Y 0.30 10.92 6.18", "Y 1.82 7.24 6.18", "Y -2.13 7.76 6.18", "Y 7.48 4.32 6.04"]}, "beyond_DFT": {"method": "The RPA is exact exchange and the random-phase approximation's correlation on PBEsol's orbitals, in our DFT code, as single points without spin on the r²SCAN+rVV10 structures, and rSE adds renormalised single excitations. The slabs have one shifted k-point, or 2×2 where that needed a large correction, and 10 Å or more of vacuum, and the response a cutoff of 200 eV, with our DFT code's own corrections for the mesh and that cutoff. A 2×2 mesh moved three such energies by at most 2%, and six with large corrections by 1 to 22% (about 0.02 eV at most). 400 eV moved three on Si(100) by about 1%. These values haven't been checked against measurements.", "k_mesh": "1×1", "reaction": "O(surface) + H₂S(g) → S(surface) + H₂O(g)", "mean_from_the_starting_surface_eV": {"RPA": -0.04, "RPA+rSE": 0.16}, "doubts": ["rSE may overbind on a metal with an empty d shell: against 13 measured adsorptions on TiO₂ it did so by a mean 29% (0.23 eV), where the plain RPA erred by 8%."]}, "run_times": ["r²SCAN+rVV10 relaxation of the starting surface in our DFT code, with other functionals' single points (120 atoms): 1,367 s on 16 vCPUs (Intel Xeon).", "r²SCAN+rVV10 relaxations of a gas in our DFT code, with other functionals' single points, 4 runs (2 to 3 atoms): 143 to 800 s each on 8 vCPUs (AMD EPYC).", "relaxations with the treatment undone, on the learned potential PET-MAD-S (1.6): 158 s on 16 vCPUs (Intel Xeon 6975P-C).", "HSE06 single points in our DFT code, from r²SCAN+rVV10's states (120 atoms): 60 s on one H200.", "basin hopping on the learned potentials PET-MAD-XS and PET-MAD-S (1.6), 2 runs (120 atoms): 1,517 to 2,054 s each on 16 vCPUs (AMD EPYC, Intel Xeon).", "r²SCAN+rVV10 relaxations of a coverage's candidates in our DFT code, with other functionals' single points (120 atoms): 2,974 s on 16 vCPUs (AMD EPYC).", "HSE06 single points in our DFT code, from r²SCAN+rVV10's states (120 atoms): 71 s on one H100.", "the RPA on PBEsol's orbitals, in our DFT code, 4 runs (3 to 120 atoms): 13 to 105 s each on one H100."]}